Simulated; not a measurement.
{"formula": "Sr4P2O", "space_group": "I4/mmm", "property": "relaxed structure and formation energy", "method": {"name": "r²SCAN+rVV10", "program": "dft"}, "notes": ["The hull is built from a list of measured and predicted phases of these elements, in the same method. Most of those were relaxed by a learned potential and then loosely by DFT, which in a few left the potential's cell as it was.", "A label such as Sr1 counts that element's sites, in the structure's order.", "The formation energy is relative to fcc Sr (ferromagnetic in r²SCAN+rVV10, unlike the real metal; the moments lower that metal by about 8 meV per Sr atom), black P (measured enthalpies usually start from red P or else from white P, which lies higher) and O₂ molecules.", "The gap in r²SCAN+rVV10 is typically 20 to 30% too narrow, by our tests."], "structure": {"cell": {"a": 4.785, "c": 15.935}, "sites": [["Sr", "4c", 0, 0.5, 0], ["Sr", "4e", 0, 0, 0.1748], ["P", "4e", 0, 0, 0.3647], ["O", "2a", 0, 0, 0]], "relaxed_in": "r²SCAN+rVV10", "before_relaxation": {"source": "a guess, made by putting other elements into a known structure and scaling its cell", "space_group": "I4mm", "cell": {"a": 4.723, "c": 16.574}, "sites": [["Sr", "2a", 0, 0, 0], ["Sr", "2a", 0, 0, 0.3353], ["Sr", "4b", 0, 0.5, 0.1631], ["P", "2a", 0, 0, 0.5253], ["P", "2a", 0, 0, 0.8028], ["O", "2a", 0, 0, 0.1552]]}}, "values": {"formation_energy_eV_per_atom": -1.809, "energy_above_hull_meV_per_atom": 0, "cohesive_energy_eV_per_atom": 4.34, "band_gap_eV": 1.52, "gap_is_direct": false, "least_direct_gap_eV": 1.59, "density_g_per_cm3": 3.9, "volume_Å3_per_atom": 26.06, "magnetic_order": "none", "dimensions_of_bonding": 3, "is_polar": false, "nearest_neighbours_Å": {"Sr–O": 2.39, "Sr–P": 3.03}, "neighbours": {"Sr1": "2 O at 2.39 Å (180° apart) and 4 P at 3.22 Å [SrO₂P₄ octahedron, angles 84 to 96°]", "Sr2": "1 O at 2.79 Å and 5 P (1 at 3.03 and 4 at 3.44 Å) [SrOP₅ octahedron, uneven bonds, angles 79 to 101°]", "P": "9 Sr (1 at 3.03, 4 at 3.22 and 4 at 3.44 Å)", "O": "6 Sr (4 at 2.39 and 2 at 2.79 Å)"}, "shortest_distances_of_other_pairs_Å": {"Sr–Sr": 3.38}, "lowest_mixture_of_other_formulas": [{"formula": "Sr3P2", "space_group": "I-42d", "share_of_atoms": 0.714, "formation_energy_eV_per_atom": -1.271, "structure_is_from": "the Materials Project"}, {"formula": "SrO", "space_group": "Fm-3m", "share_of_atoms": 0.286, "formation_energy_eV_per_atom": -3.043, "structure_is_from": "the Materials Project"}], "energy_above_that_mixture_meV_per_atom": -32}, "notes_on_the_results": {"notes": ["DFT reaches this structure both by itself and after a learned potential has taken the relaxation's first steps. No distortion of lower symmetry was looked for, except any that an order of spins or orbitals brings, so the crystal may be unstable against one.", "The crystal's relaxation began in space group I4mm with 7 atoms in the primitive cell, and ended within 0.03 Å of the higher symmetry of space group I4/mmm.", "Through its 4 P and 2 O, Sr1 shares faces with 8 Sr, edges with 2 Sr, and corners with 14 Sr (Sr–O/P–Sr 130 to 180°). Through its 5 P and 1 O, Sr2 shares faces with 4 Sr, edges with 8 Sr, and corners with 17 Sr (Sr–O/P–Sr 130 to 180°).", "Another structure of this formula, one built by analogy with a form of Ba₄P₂O, in space group Cmce, lies 1 meV per atom below the crystal, which counts as a tie, and has nearly the same volume.", "The relaxed crystal is itself among the listed phases, one from the Materials Project, and the Materials Project or the COD lists a sample in that entry's space group, which needn't be the relaxed crystal's.", "No moments survive from a start with parallel spins.", "The band gap is indirect, from Γ to the zone-boundary point k = (0, 0, 1). The least direct gap lies at the zone-boundary point k = (0, 0, 1). Here k is in the reciprocal axes of the conventional cell."], "on_the_method": {"known_error": "On compounds with a large volume per atom in our tests, it missed measured formation enthalpies by 0.06 eV per atom and volumes by 1.7% on average. Its competing phases and elements may have used any of our builds. Put on one zero, their energies agreed within 0.13 meV per atom in nine of ten, but about one magnetic run in fifty ended in another state."}}, "run_times": {"relaxation_and_ground_state": ["The learned potential PET-MAD, first guess at the structure, which DFT may not use (7 atoms): 14 s on 4 vCPUs (AMD EPYC).", "r²SCAN+rVV10 single point, 3 runs (7 atoms): from 8 s (243 k-points) to 11 s (75 k-points, spin-polarised) on 4 vCPUs (AMD EPYC), summing to 29 s.", "r²SCAN+rVV10 relaxation, 3 runs (7 atoms): from 10 s (36 k-points, 5 steps) to 13 s (75 k-points, 5 steps) on 4 vCPUs (AMD EPYC), summing to 36 s.", "r²SCAN+rVV10 single point with band energies, 2 runs (7 atoms, 75 k-points): 6 s (bands at 6 k-points) and 8 s (bands at 39 k-points) on 4 vCPUs (AMD EPYC).", "Together these used 6.2 vCPU-minutes."]}}